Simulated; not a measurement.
{"formula": "Er2Ru2O7", "space_group": "Fd-3m", "property": "magnetic ordering temperature, exchange couplings and magnons", "method": {"name": "r²SCAN linear response, with a classical Monte Carlo", "program": "Our DFT code and UppASD 6.0.2", "known_error": "On insulators it came within a fifth of the measured ordering temperature for 10 of 16 in our first test, but within a quarter for only 3 of 11 in a second, where it gave 0.5 to 5 times the measured one."}, "notes": ["These values belong to the calculated collinear order, which may well not be the real one, and another order would have others.", "The spins are turned slightly, with all the electrons free to relax, and the energy is mapped on E = −Σ J e·e over pairs of unit vectors, so a positive J favours parallel spins.", "The response is on a k-mesh of 64 points, with 452 empty bands and a smearing of 0.05 eV.", "The model leaves out anisotropy, which can hold a collinear order against a small gain.", "The Curie–Weiss temperature is much rougher than an ordering temperature, and can have the wrong sign where couplings compete.", "A coupling's neighbours are the number of such pairs that an atom of its first site has, on average.", "With the same couplings, quantum spins S would have mean-field and Curie–Weiss temperatures (S + 1)/S times as large as these classical ones.", "The remaining notes are on the crystal's structure and ground state.", "Er is calculated as trivalent, with its 4f electrons held in the core, so their moment and levels are left out. Its PAW file is pslibrary's, regenerated with an added f projector that was set by agreement with VASP.", "r²SCAN can choose the wrong magnetic order, or give one to a crystal that really has none."], "caution": "Some of these results are doubtful; see the notes after them.", "structure": {"origin_choice": 2, "cell": {"a": 10.08}, "sites": [["Er", "16c", 0, 0, 0], ["Ru", "16d", 0.5, 0.5, 0.5], ["O", "8a", 0.125, 0.125, 0.125], ["O", "48f", 0.4118, 0.125, 0.125]], "relaxed_in": "r²SCAN", "starting_structure": "a measured one from the Crystallography Open Database"}, "values": {"neel_temperature_without_4f_moments_K": null, "mean_field_temperature_without_4f_moments_K": null, "curie_weiss_temperature_without_4f_moments_K": -425, "model_keeps_the_order": false, "magnon_bandwidth_meV": null, "mean_spins_with_what_they_induce_μB": {"Ru": 1.87}, "chief_couplings": [{"pair": "Ru–Ru", "distance_Å": 3.56, "neighbours": 2, "spins": "opposed", "J_meV": -23.7}, {"pair": "Ru–Ru", "distance_Å": 3.56, "neighbours": 4, "spins": "half opposed", "J_meV": -14.5}, {"pair": "Ru–Ru", "distance_Å": 6.17, "neighbours": 12, "spins": "33% opposed", "J_meV": {"from": -1.0, "to": -0.6}}, {"pair": "Ru–Ru", "distance_Å": 7.13, "neighbours": 4, "spins": "opposed", "J_meV": 1.2}, {"pair": "Ru–Ru", "distance_Å": 7.13, "neighbours": 2, "spins": "parallel", "J_meV": 0.8}, {"pair": "Ru–Ru", "distance_Å": 7.13, "neighbours": 6, "spins": "67% opposed", "J_meV": -0.3}]}, "measured": ["The measured Néel temperature of its Ru atoms is about 90 K, by neutron diffraction, on a powder (Taira et al., Journal of Solid State Chemistry, 2003)."], "ground_state": {"method": "r²SCAN", "program": "our DFT code", "energy_above_hull_meV_per_atom": 0, "magnetic_order_without_4f_moments": "antiferromagnetic", "kind_of_order_is_decided_in_this_method": false}, "notes_on_the_results": {"notes": ["In this calculation it is an insulator. That is judged on a k-mesh, between whose points so narrow a gap may close. The 4f spins of Er are left out, since those electrons are held in the core. So these results are for the other spins alone. In the real crystal the 4f spins couple to those, which can change the order, its temperature and its magnons, most where the other spins' own couplings are weak.", "All of one atom's couplings add up to: Ru +52.2 meV. In such a sum each counts as positive where it favours this order. The model fades them out between 7 and 14 Å, and each sum is of the faded ones, though the chief couplings are given whole. Pairs that the crystal's symmetry relates have different couplings in this order, which no Heisenberg model on a rigid lattice would give. The couplings are therefore averaged for all but the magnons, and then add up to: Ru +30.9 meV. In the model, parallel spins lie 70 meV per spin above this order, with the structure held.", "Cooled in UppASD, the model ends in another collinear order, 5.9 meV per spin below this order. That gain is 27.7% of the cooled state's energy. In that state the Ru–Ru pairs at 3.56 Å that are opposed in this order have a mean cosine of −0.50, and the Ru–Ru pairs at 3.56 Å that are parallel in this order have a mean cosine of 0.00.", "In a classical Monte Carlo (UppASD) the cooled state orders at 46 K, against 165 K in mean field. Since that state isn't the collinear order that was calculated, neither of its temperatures is given as a value. Couplings from small turns may not hold so far from the calculated order, so they suggest only that turning some spins would lower it.", "The remaining notes are on the crystal's structure and ground state.", "The magnetic order is undecided, since the states that were compared may fill their orbitals differently.", "In its magnetic order, a distortion shifts atoms by up to 0.02 Å, which is averaged out in the structure that is given.", "Without a U, the gap in r²SCAN of a compound with moments on an open d shell can be several times too narrow.", "The ground state leaves out spin–orbit coupling, which is strong on Ru, and can change or remove the moments, and with them the order and any gap."]}, "run_times": {"this_property": ["Our DFT code, r²SCAN single point (44 atoms, 36 k-points, spin-polarised, light settings): 16 s on 16 vCPUs (AMD EPYC).", "Our DFT code, r²SCAN single point with exchange couplings (44 atoms, 64 k-points, spin-polarised): 32 min on 16 vCPUs (AMD EPYC).", "UppASD, classical Heisenberg Monte Carlo temperature scan with the model's ground state and spin waves (8 spins and 744 couplings per cell, supercells of some thousands of spins): 34 s on 16 vCPUs (Intel Xeon).", "Together these used 8.9 vCPU-hours."]}}